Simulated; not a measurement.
{"series": "added HCl (1/2 for each (1×1) cell), on H-ended (110) faces of the class: group IV", "what_changes": "the material, and with it the slab's cell and thickness", "about": "These values are gathered from the members' own records, and the series may have further members that aren't given here. A pair of members is compared in the methods that have both. The methods disagree on it if two put it in opposite orders, each by more than any stated margin, and it's otherwise too close to tell if one is within that margin. Signs are counted likewise. A percentage is null where the mean size is within the margin. Agreement between methods doesn't show that they're right.", "quantities": [{"quantity": "the mean energy of HCl(g) → HCl(surface, split or whole), in eV", "methods_and_checks": ["r²SCAN+rVV10, on the lowest structures that a search on learned potentials and DFT's relaxations found. A mean or a change counts from the starting surface. RPBE, rev-vdW-DF2 and HSE06 are single points on the r²SCAN+rVV10 structures and lattice, and of those only rev-vdW-DF2 has dispersion. The cell keeps the untreated lattice, so a modified layer can be strained. Energies have no zero-point, thermal or spin–orbit terms, and none is a barrier. Against measurements, r²SCAN+rVV10 overbound atoms on metals by a mean 12% of their bonds (28% for halogens), where RPBE erred by 5%, and its shifts of levels were off by 38%. Both missed our marks. No binding energy was checked on a semiconductor."], "members": [{"member": "Ge(110), with one H on each top Ge atom, at 2.2 per nm²", "note": "Back bonds broken in the cell: 3. Added atoms that lie beneath a neighbour: 0. Atoms other than H, N, O, S and halogens that lie over 1.2 Å from the starting places that they best match: 2 Ge (up to 5.0 Å; 2 lifted by over 1.5 Å, and at most 3.9). Still whole: 0 of the 3 HCl.", "r²SCAN+rVV10": -0.34, "RPBE": -0.03, "rev-vdW-DF2": -0.32, "HSE06": -0.14}, {"member": "Si(110), with one H on each top Si atom, at 2.4 per nm²", "note": "Back bonds broken in the cell: 3. Added atoms that lie beneath a neighbour: 0. Atoms other than H, N, O, S and halogens that lie over 1.2 Å from the starting places that they best match: 2 Si (up to 4.9 Å; 2 lifted by over 1.5 Å, and at most 3.7). Still whole: 0 of the 3 HCl.", "r²SCAN+rVV10": -0.69, "RPBE": -0.39, "rev-vdW-DF2": -0.65, "HSE06": -0.52}], "agreement": {"margin": 0.03, "all methods": {"on_each_member's_sign": {"agree": 1, "disagree": 0, "too_close_to_tell": 1}, "on_each_pair's_order": {"agree": 1, "disagree": 0}}, "RPBE against r²SCAN+rVV10": {"on_each_member's_sign": {"agree": 1, "disagree": 0, "too_close_to_tell": 1}, "on_each_pair's_order": {"agree": 1, "disagree": 0}, "mean_difference": 0.305, "mean_absolute_difference_as_percent_of_the_mean_size": 59.2, "mean_absolute_difference_in_changes_between_members_as_percent_of_their_mean_size": 2.9}, "rev-vdW-DF2 against r²SCAN+rVV10": {"on_each_member's_sign": {"agree": 2, "disagree": 0}, "on_each_pair's_order": {"agree": 1, "disagree": 0}, "mean_difference": 0.03, "mean_absolute_difference_as_percent_of_the_mean_size": 5.8, "mean_absolute_difference_in_changes_between_members_as_percent_of_their_mean_size": 5.7}, "HSE06 against r²SCAN+rVV10": {"on_each_member's_sign": {"agree": 2, "disagree": 0}, "on_each_pair's_order": {"agree": 1, "disagree": 0}, "mean_difference": 0.185, "mean_absolute_difference_as_percent_of_the_mean_size": 35.9, "mean_absolute_difference_in_changes_between_members_as_percent_of_their_mean_size": 8.6}}}, {"quantity": "the rise of the vacuum level over the slab's inside, in eV", "methods_and_checks": ["r²SCAN+rVV10, on the lowest structures that a search on learned potentials and DFT's relaxations found. A mean or a change counts from the starting surface. RPBE, rev-vdW-DF2 and HSE06 are single points on the r²SCAN+rVV10 structures and lattice, and of those only rev-vdW-DF2 has dispersion. The cell keeps the untreated lattice, so a modified layer can be strained. Energies have no zero-point, thermal or spin–orbit terms, and none is a barrier. Against measurements, r²SCAN+rVV10 overbound atoms on metals by a mean 12% of their bonds (28% for halogens), where RPBE erred by 5%, and its shifts of levels were off by 38%. Both missed our marks. No binding energy was checked on a semiconductor. A rebuilt layer's shift of levels depends on the structure that its search ended in, which all the methods share. In 76 such layers a second search moved it by a mean 22% (0.24 eV) in r²SCAN+rVV10, and by up to 2 eV, with a change of sign. It moved 78 plain overlayers' shifts by a mean 4%, and seven of those by 0.05 to 0.5 eV."], "members": [{"member": "Ge(110), with one H on each top Ge atom, at 2.2 per nm²", "r²SCAN+rVV10": 0.57, "RPBE": 0.55, "rev-vdW-DF2": 0.54, "HSE06": 0.6}, {"member": "Si(110), with one H on each top Si atom, at 2.4 per nm²", "r²SCAN+rVV10": 0.33, "RPBE": 0.33, "rev-vdW-DF2": 0.32, "HSE06": 0.35}], "agreement": {"margin": 0.03, "all methods": {"on_each_member's_sign": {"agree": 2, "disagree": 0}, "on_each_pair's_order": {"agree": 1, "disagree": 0}}, "RPBE against r²SCAN+rVV10": {"on_each_member's_sign": {"agree": 2, "disagree": 0}, "on_each_pair's_order": {"agree": 1, "disagree": 0}, "mean_difference": -0.01, "mean_absolute_difference_as_percent_of_the_mean_size": 2.2, "mean_absolute_difference_in_changes_between_members_as_percent_of_their_mean_size": 8.3}, "rev-vdW-DF2 against r²SCAN+rVV10": {"on_each_member's_sign": {"agree": 2, "disagree": 0}, "on_each_pair's_order": {"agree": 1, "disagree": 0}, "mean_difference": -0.02, "mean_absolute_difference_as_percent_of_the_mean_size": 4.4, "mean_absolute_difference_in_changes_between_members_as_percent_of_their_mean_size": 8.3}, "HSE06 against r²SCAN+rVV10": {"on_each_member's_sign": {"agree": 2, "disagree": 0}, "on_each_pair's_order": {"agree": 1, "disagree": 0}, "mean_difference": 0.025, "mean_absolute_difference_as_percent_of_the_mean_size": 5.6, "mean_absolute_difference_in_changes_between_members_as_percent_of_their_mean_size": 4.2}}}]}